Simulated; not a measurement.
{"formula": "BaCo2Si2O7", "space_group": "C2/c", "property": "electric field gradients and quadrupole couplings", "method": {"name": "r²SCAN+U (U = 2.3 eV on Co)", "program": "dft", "known_error": "In our tests on 74 crystals, none a known magnet or with a U, 83 quadrupole couplings lay typically 10% from the measured ones, but small ones can be far off, and in four salts with nearly degenerate d orbitals Fe's Mössbauer splittings were mostly 1.6 to 3 times too large."}, "notes": ["The gradients are for atoms at rest. Vzz is the tensor's principal value of largest size. A coupling is the size of eQVzz/h, for the isotope's tabulated quadrupole moment Q (Stone, IAEA, INDC(NDS)-0833, 2021). A site's number counts its element's sites in the structure's order.", "The gradients are those of the magnetic state, whose order, uneven filling of the orbitals or slight distortion can give a site a gradient or an asymmetry that the structure's symmetry forbids. Where it makes a site's atoms differ, the largest is given. An NQR line leaves out the hyperfine field of that order, which would split it.", "The remaining notes are on the crystal's structure and ground state.", "In our tests on oxides, the gap in r²SCAN with a U missed measured ones by 0.5 eV on average, and was about as often too wide as too narrow.", "r²SCAN+U can choose the wrong magnetic order, or give one to a crystal that really has none."], "caution": "Some of these results are doubtful; see the notes after them.", "structure": {"cell": {"a": 7.246, "b": 12.814, "c": 13.745, "beta": 90.22}, "sites": [["Ba", "8f", 0.1982, 0.0185, 0.1222], ["Co", "4e", 0, 0.229, 0.25], ["Co", "4e", 0, 0.7728, 0.25], ["Co", "8f", 0.0315, 0.2294, 0.5105], ["Si", "8f", 0.1765, 0.3938, 0.6186], ["Si", "8f", 0.2097, 0.3773, 0.134], ["O", "8f", 0.0043, 0.3185, 0.8668], ["O", "8f", 0.0726, 0.2786, 0.1156], ["O", "8f", 0.0879, 0.4867, 0.1221], ["O", "8f", 0.1238, 0.111, 0.9436], ["O", "8f", 0.1692, 0.1153, 0.2977], ["O", "8f", 0.219, 0.1357, 0.7544], ["O", "8f", 0.2494, 0.1357, 0.489]], "relaxed_in": "r²SCAN+U (U = 2.3 eV on Co)", "starting_structure": "a measured one from the Crystallography Open Database"}, "values": {"sites": {"Ba": {"Vzz_1e21_V_per_m2": -10.9, "asymmetry": 0.85, "isotope": "137Ba", "quadrupole_coupling_size_MHz": 62.3, "highest_NQR_line_MHz": 34.7}, "Co1": {"Vzz_1e21_V_per_m2": -6.3, "asymmetry": 0.03, "Vzz_axis": "at 47° to its shortest bond (to O)", "isotope": "59Co", "quadrupole_coupling_size_MHz": 64.0, "highest_NQR_line_MHz": 13.7}, "Co2": {"Vzz_1e21_V_per_m2": 1.37, "asymmetry": 0.63, "Vzz_axis": "at 46° to its shortest bond (to O)", "isotope": "59Co", "quadrupole_coupling_size_MHz": 13.9, "highest_NQR_line_MHz": 2.85}, "Co3": {"Vzz_1e21_V_per_m2": -5.42, "asymmetry": 0.44, "Vzz_axis": "towards a neighbouring O", "isotope": "59Co", "quadrupole_coupling_size_MHz": 55.0, "highest_NQR_line_MHz": 11.6}, "Si1": {"Vzz_1e21_V_per_m2": 2.22, "asymmetry": 0.93}, "Si2": {"Vzz_1e21_V_per_m2": 2.18, "asymmetry": 0.71}, "O1": {"Vzz_1e21_V_per_m2": -2.73, "asymmetry": 0.75, "isotope": "17O", "quadrupole_coupling_size_MHz": 1.69, "highest_NQR_line_MHz": 0.466}, "O2": {"Vzz_1e21_V_per_m2": -6.08, "asymmetry": 0.26, "isotope": "17O", "quadrupole_coupling_size_MHz": 3.76, "highest_NQR_line_MHz": 1.11}, "O3": {"Vzz_1e21_V_per_m2": 6.85, "asymmetry": 0.53, "isotope": "17O", "quadrupole_coupling_size_MHz": 4.24, "highest_NQR_line_MHz": 1.21}, "O4": {"Vzz_1e21_V_per_m2": 4.32, "asymmetry": 0.39, "isotope": "17O", "quadrupole_coupling_size_MHz": 2.68, "highest_NQR_line_MHz": 0.78}, "O5": {"Vzz_1e21_V_per_m2": 4.85, "asymmetry": 0.27, "isotope": "17O", "quadrupole_coupling_size_MHz": 3.0, "highest_NQR_line_MHz": 0.888}, "O6": {"Vzz_1e21_V_per_m2": 4.05, "asymmetry": 0.78, "isotope": "17O", "quadrupole_coupling_size_MHz": 2.51, "highest_NQR_line_MHz": 0.688}, "O7": {"Vzz_1e21_V_per_m2": 4.51, "asymmetry": 0.17, "isotope": "17O", "quadrupole_coupling_size_MHz": 2.79, "highest_NQR_line_MHz": 0.833}}}, "ground_state": {"method": "r²SCAN+U", "program": "dft", "energy_above_hull_meV_per_atom": 0, "magnetic_order": "ferrimagnetic"}, "notes_on_the_results": {"notes": ["By Löwdin's projections, Co1's d orbitals hold 7.23 electrons, and dxy + dx²−y² − (dxz + dyz)/2 − dz² is −0.24, with z along the axis of Vzz; Co2's d orbitals hold 7.24 electrons, and dxy + dx²−y² − (dxz + dyz)/2 − dz² is +0.03, with z along the axis of Vzz; Co3's d orbitals hold 7.23 electrons, and dxy + dx²−y² − (dxz + dyz)/2 − dz² is −0.17, with z along the axis of Vzz. These counts move charge from anions to cations, so they compare only between sites with like neighbours, and to about 0.03 electron. A positive imbalance makes Vzz more positive, but uneven p orbitals, which aren't counted, often outweigh it.", "Where the asymmetry is near 1, Vzz's sign and axis say little.", "The remaining notes are on the crystal's structure and ground state.", "Its opposed Co moments are equal, as in an antiferromagnet, and it counts as ferrimagnetic only because no symmetry relates their sites.", "The electrons with a U may settle in several states, and this is the lowest that a search found in this cell."]}, "run_times": {"this_property": ["r²SCAN+U single point with electric field gradients (48 atoms, 80 k-points, spin-polarised): 1.9 min on 16 vCPUs (AMD EPYC).", "r²SCAN+U single point (48 atoms, 80 k-points, spin-polarised): 2.2 min on 16 vCPUs (AMD EPYC).", "Together these used 65 vCPU-minutes."]}}